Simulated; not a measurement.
{"property": "hyperfine couplings of a paramagnetic defect, as ESR and ENDOR would see them", "host": "zinc-blende GaAs", "formula": "GaAs", "defect": "Be on a site of Ga next to Cu on a site of Ga", "symbol": "Be_Ga–Cu_Ga", "charge": 0, "spin_S": "1/2", "method": "HSE06 in the plane-wave PAW program VASP 6.6.1 (a patched build), in a supercell at a fixed spin. The starting structure and the spin came from an earlier search over sites, shapes and spins, in r²SCAN and HSE06 in our DFT code.", "no_result": "Its calculation didn't finish. So it has no couplings here, which says nothing of the real defect's.", "run_times": ["an HSE06 relaxation and hyperfine couplings in VASP, with no result as it passed its time limit: 60,004 s on 32 vCPUs (AMD EPYC)."]}